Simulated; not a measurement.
{"film": "amorphous In–Ga–Zn oxide (In:Ga:Zn = 2:3:1)", "defect": "one added H", "method": "Plane-wave PAW DFT in VASP 6.6.1, with the potentials In_d, Ga_d_GW, Zn, O and H, at 450 eV, in a periodic amorphous cell of about 72 metal atoms, made self-consistent at the one k-point (¼, ¼, ¼). Each run begins with a rough one in PBEsol, which in a charged cell gives a BRMIX warning, as it starts from neutral atoms. Every run is a single point at a structure that r²SCAN relaxed in our DFT code, in a cell that a learned potential had quenched. A defect's structure is a minimum from a search about one site. It needn't be the lowest there, nor its charge the stable one. The cell has one defect for about 100 O, and a uniform background cancels any charge. Its O are matched to the perfect film's by the least movement, which also names any vacant site, and a distance from the defect is from the nearest of that site and its H. r²SCAN and LAK are meta-GGAs, and HSE06 is a screened hybrid. A quadrupole coupling, as NMR sees it, is C_Q = eQV_zz/h, where V_zz is the largest principal value in size of the electric field gradient at the nucleus, with the atoms at rest and no spin. η is that tensor's asymmetry, from 0 to 1, and near 1 the sign of C_Q means little. Q is 2.85783 for ²H, −25.58 for ¹⁷O, 772 for ¹¹⁵In, 107 for ⁷¹Ga and 122 for ⁶⁷Zn, in mb (Pyykkö, Mol. Phys. 116, 1328, 2018), the last good to 8%. The cores are frozen, so their polarisation is left out. The atoms described are any H, any hydroxyl's O, the nearest metal to any H on metal and, where electrons are trapped, the nearby metal or pair of metals whose spheres gain most s electrons in r²SCAN. Beside an H, those must also match the metals that hold the electrons in our DFT code. If that leaves no O or no metal, the most changed one is added, which is that within 4 Å whose 1s level the defect moves most, up or down. In, Ga and Zn count as bonded to O within 2.65, 2.35 and 2.5 Å, and to H within 2.45, 2.2 and 2.25, and H to O within 1.3.", "film's_making": "The film is modelled by 8 cubic, periodic and stoichiometric cells of 174 atoms, with no surface and no hydrogen of their own. A learned potential cooled each from a melt, at 10 K/ps from 1,900 to 700 K, at no pressure. r²SCAN relaxed the cells to zero pressure, though a cube keeps a shear stress of about 1 GPa, and aged them: it put a vacancy (neutral, and +2) or a proton at each O, or a hydride beside each metal atom, relaxed, undid that and relaxed again, and kept any form that was over 0.04 eV lower with no O–O or metal–metal bond. A wider search can still find lower ones. A sputtered or ALD film isn't made so, and its structure may differ.", "known_errors": "Against PySCF's r²SCAN with all electrons in 11 small molecules, the gradients at In, Ga and Zn were on average 10 to 12% too small with the usual potentials, and 2 to 4% with semicore ones, which free the next s and p shells. With either they were about 4% too small at O, and 3% too large at H. In four cells of amorphous InGaZnO₄, semicore potentials raised In's by 10%, Ga's by 9% and Zn's by 4%. No value here is corrected for that. In five defects' cells with the usual potentials, a cutoff of 600 eV or four k-points moved an element's in r²SCAN by under 1% on average. No larger cell was tried, and no second code has repeated a film.", "lab_check": "Against seven measured couplings of Zn, Ga and O in crystalline oxides and hydroxides, r²SCAN's median miss was 20%, which misses our bar of 15%, LAK's 20% and HSE06's 18%. r²SCAN's were 20 to 26% too small at three Ga, 43% at the one Zn, and up to 17% too large at three O. With semicore potentials, which we tried afterwards, its median miss was 18%. We found none at In or H, or in a film.", "series": "Quadrupole couplings: added H atoms in amorphous In–Ga–Zn oxide (In:Ga:Zn = 2:3:1)", "cell": {"name": "cell 5, site 98", "atoms_with_no_defect": "In24 Ga36 Zn12 O102", "side_Å": 12.95, "film's_density_g/cm³": 5.81}, "charge": "+1", "hydrogen_is": "a hydroxyl", "atoms_within_4_Å_of_the_defect_or_described_below,_by_their_numbers_in_this_cell,_xyz_in_Å": "H 174: 0.00 0.00 0.00; O 124: -0.09 0.17 -0.95; O 112: 1.29 -0.81 1.56; O 131: -0.54 1.82 1.43; O 164: -1.32 -1.94 0.47; Zn 70: 1.65 1.23 -1.40; In 0: -0.69 -1.86 -1.80; Zn 64: -0.43 -1.40 2.26; In 16: -1.72 1.61 -1.45; O 98: 1.23 -2.49 -1.16; Ga 56: 2.58 0.49 1.59; O 117: -3.00 0.62 0.36; O 128: 3.12 0.46 -0.16; O 87: -1.24 0.07 3.11; Ga 34: -2.34 1.27 2.03; In 3: 2.16 -2.50 0.66; O 95: 0.20 2.45 -2.37; Ga 40: -3.14 -1.40 0.18; O 81: -2.15 0.02 -2.86; O 88: 2.02 3.01 -0.46; In 7: 0.26 1.65 3.38; O 144: -1.34 3.52 -0.43; O 123: 2.22 2.12 2.40; Zn 67: -0.93 -3.73 1.10", "about_this_form": ["The film doesn't go back once this defect is undone, so its changes include a lasting rearrangement."], "nuclei": [{"nucleus": "²H of atom 174", "is": "a hydroxyl's H", "neighbours_(and_how_many_O_each_metal_has)": "nearest O at 0.973 and 2.18 Å; its O has Zn at 2.08 Å (5 O), In at 2.23 Å (6 O), In at 2.28 Å (7 O)", "C_Q_MHz": {"r²SCAN": 0.275, "LAK": 0.275, "HSE06": 0.276}, "η": {"r²SCAN": 0.03, "LAK": 0.03, "HSE06": 0.03}}, {"nucleus": "¹⁷O of atom 124", "is": "a hydroxyl's O", "neighbours_(and_how_many_O_each_metal_has)": "Zn at 2.08 Å (5 O), In at 2.23 Å (6 O), In at 2.28 Å (7 O); H at 0.973 Å", "from_the_defect_Å": 0.97, "in_the_perfect_film": "Zn at 2.00 Å (5 O), Zn at 2.02 Å (5 O), In at 2.14 Å (6 O), In at 2.21 Å (6 O)", "moved_from_there_Å": 0.11, "in_the_perfect_film_in_r²SCAN": {"C_Q_MHz": 2.05, "η": 0.36}, "C_Q_MHz": {"r²SCAN": -4.93, "LAK": -5.26, "HSE06": -4.94}, "η": {"r²SCAN": 0.2, "LAK": 0.18, "HSE06": 0.18}}, {"nucleus": "⁶⁷Zn of atom 64", "is": "the most changed metal within 4 Å", "neighbours": "O at 1.88, 1.94, 1.97 and 2.07 Å; nearest metal Zn at 2.65 Å", "from_the_defect_Å": 2.69, "in_the_perfect_film": "O at 1.92, 2.00, 2.01, 2.10 and 2.17 Å; nearest metal Ga at 2.81 Å", "moved_from_there_Å": 1.7, "in_the_perfect_film_in_r²SCAN": {"C_Q_MHz": -10.6, "η": 0.81}, "C_Q_MHz": {"r²SCAN": 17.3, "LAK": 17.6, "HSE06": 17.7}, "η": {"r²SCAN": 0.17, "LAK": 0.19, "HSE06": 0.17}}], "other_atoms_within_4_Å": {"columns": "the atom (and its neighbours), its distance from the defect in Å, C_Q in MHz in the perfect film in r²SCAN, the same here in r²SCAN, LAK and HSE06, and η here in r²SCAN", "rows": ["O 112 (InGaZn) 2.18 4.22 5.47 5.10 5.67 0.44", "O 131 (InGa2, was InGa2Zn) 2.38 -2.16 -1.69 -1.64 1.67 0.92", "O 164 (InGaZn2) 2.39 -2.24 -3.05 -2.91 -3.14 0.76", "Zn 70 (5 O) 2.48 -8.9 12.0 12.3 12.2 0.19", "In 0 (7 O, was 6 O) 2.68 -102 59 58 63 0.18", "In 16 (6 O) 2.77 263 189 186 198 0.75", "O 98 (In3) 3.01 5.12 5.11 4.66 5.43 0.34", "Ga 56 (4 O) 3.07 10.8 -9.7 -9.7 -10.2 0.87", "O 117 (InGa3) 3.08 1.99 -1.68 -1.61 -1.73 0.70", "O 128 (Ga2Zn) 3.16 4.82 4.51 4.20 4.68 0.78", "O 87 (In2GaZn) 3.35 -2.12 1.58 1.53 1.55 0.26", "Ga 34 (5 O) 3.35 9.0 -12.6 -12.6 -13.0 0.51", "In 3 (5 O) 3.38 182 224 222 241 0.76", "O 95 (InGa2Zn) 3.41 -3.23 -3.02 -2.85 -3.07 0.36", "Ga 40 (5 O) 3.44 18.4 -17.1 -17.2 -17.9 0.94", "O 81 (In4, was In3) 3.58 4.07 3.42 3.20 3.63 0.61", "O 88 (InGaZn) 3.65 4.68 4.55 4.24 4.77 0.81", "In 7 (6 O) 3.77 -257 -243 -242 -257 0.83", "O 144 (InGa2Zn) 3.79 -1.00 -1.12 -1.12 -1.18 0.46", "O 123 (In2GaZn) 3.89 3.51 3.69 3.50 3.82 0.84", "Zn 67 (4 O) 4.00 17.0 20.6 21.2 21.1 0.22"]}, "run_times": ["r²SCAN ground state, with core levels and field gradients, in VASP, 2 runs (174 to 175 atoms): 502 to 768 s each on 16 vCPUs (Intel Xeon).", "LAK ground state, with core levels and field gradients, in VASP (175 atoms): 710 s on 16 vCPUs (AMD EPYC).", "HSE06 ground state, with core levels and field gradients, in VASP (175 atoms): 3,294 s on 16 vCPUs (AMD EPYC)."]}